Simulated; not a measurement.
{"series": "elimination from an adsorbed fragment, as the site's atoms change (reaction: BH₂* + H* → BH* + H₂(g); crystal: Si; face: (001)-2×1; cover of the other sites: H; site: the two atoms of one dimer)", "what_changes": "the site's atoms", "about": "These values are gathered from the members' own records, and the series may have further members that aren't given here. A pair of members is compared in the methods that have both. The methods disagree on it if two put it in opposite orders, each by more than any stated margin, and it's otherwise too close to tell if one is within that margin. Signs are counted likewise. A percentage is null where the mean size is within the margin. Agreement between methods doesn't show that they're right.", "quantities": [{"quantity": "the barrier from the lowest earlier minimum on the surface to the saddle, in eV", "methods_and_checks": [{"for": ["at the two atoms of one dimer (Ge–BH₂ and Ge–H)"], "about": "Plane-wave PAW DFT on slabs in the DFT code, with no zero-point terms. A learned potential proposed the structures, r²SCAN+rVV10 converged them, and any other method is a single point on those. This sort of step hasn't been checked against measurements. Where 17 of our saddles' energies from the gas were set against experiments, mostly for small molecules on silicon and metals, r²SCAN+rVV10 was off by 0.38 eV on average (70% of their mean size), and too low in 16. On the same structures the error was 0.30 eV (55%) in rev-vdW-DF2, 0.28 eV (51%) in RPBE. RPBE has no dispersion term, so can put a state that dispersion binds, as it does a large adsorbed molecule, far too high. The methods' agreement is therefore also counted without it. A value “on a cluster” is a hybrid's on the slab, corrected to the named method on a cluster that is cut from it, and so isn't independent of that hybrid's."}, {"for": ["at the two atoms of one dimer (Si–BH₂ and Si–H)"], "about": "Plane-wave PAW DFT on slabs in the DFT code, with no zero-point terms. A learned potential proposed the structures, r²SCAN+rVV10 converged them, and any other method is a single point on those. This sort of step hasn't been checked against measurements. Where 17 of our saddles' energies from the gas were set against experiments, mostly for small molecules on silicon and metals, r²SCAN+rVV10 was off by 0.38 eV on average (70% of their mean size), and too low in 16. On the same structures the error was 0.30 eV (55%) in rev-vdW-DF2, 0.28 eV (51%) in RPBE. RPBE has no dispersion term, so can put a state that dispersion binds, as it does a large adsorbed molecule, far too high. The methods' agreement is therefore also counted without it."}], "members": [{"member": "at the two atoms of one dimer (Ge–BH₂ and Ge–H)", "note": "Its own record lists a doubt.", "r²SCAN+rVV10": 1.57, "CCSD(T) on a cluster": 1.52, "HSE06-D3(BJ)": 1.63, "rev-vdW-DF2": 1.46, "RPBE": 1.46, "ωB97M-V": 1.77}, {"member": "at the two atoms of one dimer (Si–BH₂ and Si–H)", "note": "Its own record lists a doubt.", "r²SCAN+rVV10": 2.72, "HSE06-D3(BJ)": 2.77, "rev-vdW-DF2": 2.52, "RPBE": 2.57, "ωB97M-V": 3.15}], "agreement": {"margin": 0.03, "all methods but CCSD(T) on a cluster and RPBE": {"on_each_member's_sign": {"agree": 2, "disagree": 0}, "on_each_pair's_order": {"agree": 1, "disagree": 0}}, "all methods": {"on_each_member's_sign": {"agree": 2, "disagree": 0}, "on_each_pair's_order": {"agree": 1, "disagree": 0}}, "HSE06-D3(BJ) against r²SCAN+rVV10": {"on_each_member's_sign": {"agree": 2, "disagree": 0}, "on_each_pair's_order": {"agree": 1, "disagree": 0}, "mean_difference": 0.055, "mean_absolute_difference_as_percent_of_the_mean_size": 2.6, "mean_absolute_difference_in_changes_between_members_as_percent_of_their_mean_size": 0.9}, "rev-vdW-DF2 against r²SCAN+rVV10": {"on_each_member's_sign": {"agree": 2, "disagree": 0}, "on_each_pair's_order": {"agree": 1, "disagree": 0}, "mean_difference": -0.155, "mean_absolute_difference_as_percent_of_the_mean_size": 7.2, "mean_absolute_difference_in_changes_between_members_as_percent_of_their_mean_size": 7.8}, "ωB97M-V against r²SCAN+rVV10": {"on_each_member's_sign": {"agree": 2, "disagree": 0}, "on_each_pair's_order": {"agree": 1, "disagree": 0}, "mean_difference": 0.315, "mean_absolute_difference_as_percent_of_the_mean_size": 14.7, "mean_absolute_difference_in_changes_between_members_as_percent_of_their_mean_size": 20.0}, "RPBE against r²SCAN+rVV10": {"on_each_member's_sign": {"agree": 2, "disagree": 0}, "on_each_pair's_order": {"agree": 1, "disagree": 0}, "mean_difference": -0.13, "mean_absolute_difference_as_percent_of_the_mean_size": 6.1, "mean_absolute_difference_in_changes_between_members_as_percent_of_their_mean_size": 3.5}}}, {"quantity": "the largest rise on the whole way from the reactants to the products, any desorption included, in eV", "methods_and_checks": [{"for": ["at the two atoms of one dimer (Ge–BH₂ and Ge–H)"], "about": "Plane-wave PAW DFT on slabs in the DFT code, with no zero-point terms. A learned potential proposed the structures, r²SCAN+rVV10 converged them, and any other method is a single point on those. This sort of step hasn't been checked against measurements. Where 17 of our saddles' energies from the gas were set against experiments, mostly for small molecules on silicon and metals, r²SCAN+rVV10 was off by 0.38 eV on average (70% of their mean size), and too low in 16. On the same structures the error was 0.30 eV (55%) in rev-vdW-DF2, 0.28 eV (51%) in RPBE. RPBE has no dispersion term, so can put a state that dispersion binds, as it does a large adsorbed molecule, far too high. The methods' agreement is therefore also counted without it. A value “on a cluster” is a hybrid's on the slab, corrected to the named method on a cluster that is cut from it, and so isn't independent of that hybrid's."}, {"for": ["at the two atoms of one dimer (Si–BH₂ and Si–H)"], "about": "Plane-wave PAW DFT on slabs in the DFT code, with no zero-point terms. A learned potential proposed the structures, r²SCAN+rVV10 converged them, and any other method is a single point on those. This sort of step hasn't been checked against measurements. Where 17 of our saddles' energies from the gas were set against experiments, mostly for small molecules on silicon and metals, r²SCAN+rVV10 was off by 0.38 eV on average (70% of their mean size), and too low in 16. On the same structures the error was 0.30 eV (55%) in rev-vdW-DF2, 0.28 eV (51%) in RPBE. RPBE has no dispersion term, so can put a state that dispersion binds, as it does a large adsorbed molecule, far too high. The methods' agreement is therefore also counted without it."}], "members": [{"member": "at the two atoms of one dimer (Ge–BH₂ and Ge–H)", "note": "Its own record lists a doubt.", "r²SCAN+rVV10": 1.57, "CCSD(T) on a cluster": 1.52, "HSE06-D3(BJ)": 1.63, "rev-vdW-DF2": 1.46, "RPBE": 1.46, "ωB97M-V": 1.77}, {"member": "at the two atoms of one dimer (Si–BH₂ and Si–H)", "note": "Its own record lists a doubt.", "r²SCAN+rVV10": 2.72, "HSE06-D3(BJ)": 2.77, "rev-vdW-DF2": 2.52, "RPBE": 2.57, "ωB97M-V": 3.15}], "agreement": {"margin": 0.03, "all methods but CCSD(T) on a cluster and RPBE": {"on_each_member's_sign": {"agree": 2, "disagree": 0}, "on_each_pair's_order": {"agree": 1, "disagree": 0}}, "all methods": {"on_each_member's_sign": {"agree": 2, "disagree": 0}, "on_each_pair's_order": {"agree": 1, "disagree": 0}}, "HSE06-D3(BJ) against r²SCAN+rVV10": {"on_each_member's_sign": {"agree": 2, "disagree": 0}, "on_each_pair's_order": {"agree": 1, "disagree": 0}, "mean_difference": 0.055, "mean_absolute_difference_as_percent_of_the_mean_size": 2.6, "mean_absolute_difference_in_changes_between_members_as_percent_of_their_mean_size": 0.9}, "rev-vdW-DF2 against r²SCAN+rVV10": {"on_each_member's_sign": {"agree": 2, "disagree": 0}, "on_each_pair's_order": {"agree": 1, "disagree": 0}, "mean_difference": -0.155, "mean_absolute_difference_as_percent_of_the_mean_size": 7.2, "mean_absolute_difference_in_changes_between_members_as_percent_of_their_mean_size": 7.8}, "ωB97M-V against r²SCAN+rVV10": {"on_each_member's_sign": {"agree": 2, "disagree": 0}, "on_each_pair's_order": {"agree": 1, "disagree": 0}, "mean_difference": 0.315, "mean_absolute_difference_as_percent_of_the_mean_size": 14.7, "mean_absolute_difference_in_changes_between_members_as_percent_of_their_mean_size": 20.0}, "RPBE against r²SCAN+rVV10": {"on_each_member's_sign": {"agree": 2, "disagree": 0}, "on_each_pair's_order": {"agree": 1, "disagree": 0}, "mean_difference": -0.13, "mean_absolute_difference_as_percent_of_the_mean_size": 6.1, "mean_absolute_difference_in_changes_between_members_as_percent_of_their_mean_size": 3.5}}}, {"quantity": "the reaction energy, in eV", "methods_and_checks": [{"for": ["at the two atoms of one dimer (Ge–BH₂ and Ge–H)"], "about": "Plane-wave PAW DFT on slabs in the DFT code, with no zero-point terms. A learned potential proposed the structures, r²SCAN+rVV10 converged them, and any other method is a single point on those. This sort of step hasn't been checked against measurements. Where 17 of our saddles' energies from the gas were set against experiments, mostly for small molecules on silicon and metals, r²SCAN+rVV10 was off by 0.38 eV on average (70% of their mean size), and too low in 16. On the same structures the error was 0.30 eV (55%) in rev-vdW-DF2, 0.28 eV (51%) in RPBE. RPBE has no dispersion term, so can put a state that dispersion binds, as it does a large adsorbed molecule, far too high. The methods' agreement is therefore also counted without it. A value “on a cluster” is a hybrid's on the slab, corrected to the named method on a cluster that is cut from it, and so isn't independent of that hybrid's."}, {"for": ["at the two atoms of one dimer (Si–BH₂ and Si–H)"], "about": "Plane-wave PAW DFT on slabs in the DFT code, with no zero-point terms. A learned potential proposed the structures, r²SCAN+rVV10 converged them, and any other method is a single point on those. This sort of step hasn't been checked against measurements. Where 17 of our saddles' energies from the gas were set against experiments, mostly for small molecules on silicon and metals, r²SCAN+rVV10 was off by 0.38 eV on average (70% of their mean size), and too low in 16. On the same structures the error was 0.30 eV (55%) in rev-vdW-DF2, 0.28 eV (51%) in RPBE. RPBE has no dispersion term, so can put a state that dispersion binds, as it does a large adsorbed molecule, far too high. The methods' agreement is therefore also counted without it."}], "members": [{"member": "at the two atoms of one dimer (Ge–BH₂ and Ge–H)", "note": "Its own record lists a doubt.", "r²SCAN+rVV10": 1.44, "CCSD(T) on a cluster": 1.35, "HSE06-D3(BJ)": 1.55, "rev-vdW-DF2": 1.28, "RPBE": 1.2, "ωB97M-V": 1.63}, {"member": "at the two atoms of one dimer (Si–BH₂ and Si–H)", "note": "Its own record lists a doubt.", "r²SCAN+rVV10": 1.58, "HSE06-D3(BJ)": 1.7, "rev-vdW-DF2": 1.43, "RPBE": 1.3, "ωB97M-V": 1.77}], "agreement": {"margin": 0.03, "all methods but CCSD(T) on a cluster and RPBE": {"on_each_member's_sign": {"agree": 2, "disagree": 0}, "on_each_pair's_order": {"agree": 1, "disagree": 0}}, "all methods": {"on_each_member's_sign": {"agree": 2, "disagree": 0}, "on_each_pair's_order": {"agree": 1, "disagree": 0}}, "HSE06-D3(BJ) against r²SCAN+rVV10": {"on_each_member's_sign": {"agree": 2, "disagree": 0}, "on_each_pair's_order": {"agree": 1, "disagree": 0}, "mean_difference": 0.115, "mean_absolute_difference_as_percent_of_the_mean_size": 7.6, "mean_absolute_difference_in_changes_between_members_as_percent_of_their_mean_size": 7.1}, "rev-vdW-DF2 against r²SCAN+rVV10": {"on_each_member's_sign": {"agree": 2, "disagree": 0}, "on_each_pair's_order": {"agree": 1, "disagree": 0}, "mean_difference": -0.155, "mean_absolute_difference_as_percent_of_the_mean_size": 10.3, "mean_absolute_difference_in_changes_between_members_as_percent_of_their_mean_size": 7.1}, "ωB97M-V against r²SCAN+rVV10": {"on_each_member's_sign": {"agree": 2, "disagree": 0}, "on_each_pair's_order": {"agree": 1, "disagree": 0}, "mean_difference": 0.19, "mean_absolute_difference_as_percent_of_the_mean_size": 12.6, "mean_absolute_difference_in_changes_between_members_as_percent_of_their_mean_size": 0.0}, "RPBE against r²SCAN+rVV10": {"on_each_member's_sign": {"agree": 2, "disagree": 0}, "on_each_pair's_order": {"agree": 1, "disagree": 0}, "mean_difference": -0.26, "mean_absolute_difference_as_percent_of_the_mean_size": 17.2, "mean_absolute_difference_in_changes_between_members_as_percent_of_their_mean_size": 28.6}}}]}